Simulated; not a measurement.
{"formula": "Ba2DySbO6", "space_group": "Fm-3m", "property": "effective masses", "method": {"name": "r²SCAN without spin–orbit coupling or phonons, as the bare bands' conductivity masses, averaged over each edge's carriers at 300 K", "program": "Our DFT code and BoltzTraP2 26.3.1", "known_error": "We have no test with 4f electrons in the core, and in our tests against HSE06 with spin–orbit coupling, r²SCAN's mean masses were 8% off for the electrons of 12 semiconductors and 13% off for the holes of nine, which were mostly too light."}, "notes": ["The distance to the next band is the least at one k-point, among the states within 0.1 eV of the edge.", "Real 4f levels, which are left out, can lie within the gap, and then take the place of a band edge.", "The remaining notes are on the crystal's structure and ground state.", "Dy is calculated as trivalent, with its 4f electrons held in the core, so their moment and levels are left out. Its PAW file is pslibrary's, regenerated with an added f projector that was set by agreement with VASP.", "The gap in r²SCAN is usually too narrow, but the 4f levels that are left out, above all Pr's and Tb's, can really lie inside a wide gap, and make the real one narrower still.", "The ground state's values with spin–orbit coupling are our DFT code's without it, plus the changes that VASP finds in r²SCAN, since our DFT code can't add it with our PAW files that hold 4f electrons in the core."], "structure": {"cell": {"a": 8.434}, "sites": [["Ba", "8c", 0.25, 0.25, 0.25], ["Dy", "4a", 0, 0, 0], ["Sb", "4b", 0.5, 0.5, 0.5], ["O", "24e", 0.2639, 0, 0]], "relaxed_in": "r²SCAN", "starting_structure": "a measured one from the Crystallography Open Database"}, "values": {"electron_mass_mₑ": 0.41, "electron_density_of_states_mass_mₑ": 0.4, "effective_density_of_conduction_states_at_300_K_per_cm3": 6.4e+18, "conduction_bottom_at": "Γ", "distance_to_the_next_conduction_band_eV": 0.57, "hole_mass_mₑ": 2.2, "hole_density_of_states_mass_mₑ": 7.3, "effective_density_of_valence_states_at_300_K_per_cm3": 4.9e+20, "valence_top_at": "Γ", "distance_to_the_next_valence_band_eV": 0.0}, "ground_state": {"method": "r²SCAN", "program": "our DFT code", "energy_above_hull_meV_per_atom": 0, "magnetic_order_without_4f_moments": "none"}, "notes_on_the_results": {"notes": ["Three bands meet at the valence top."]}, "run_times": {"this_property": ["Our DFT code, r²SCAN single point with band energies, 4 runs (10 atoms, 4×4×4 k-mesh): from 4 s (bands at 10 k-points) to 14 s (bands at 148 k-points) on 4 vCPUs, summing to 35 s.", "Our DFT code, r²SCAN single point with band energies, 2 runs (10 atoms, 4×4×4 k-mesh, bands at 320 k-points): 8 to 11 s each on 16 vCPUs (AMD EPYC).", "BoltzTraP2, band interpolation and Boltzmann transport (10 atoms, 4 bands, 262 irreducible k-points): 10 s on 4 vCPUs (AMD EPYC).", "Together these used 8.1 vCPU-minutes."]}}